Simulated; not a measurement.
{"formula": "Sb5Se5S2", "space_group": "C2/m", "property": "plasma frequency and Fermi velocity", "method": {"name": "r²SCAN+rVV10", "program": "The DFT code and BoltzTraP2 26.3.1", "known_error": "In our tests on 28 metals, its plasma frequencies missed the measured ones by 13% in the median and were mostly too high, most of all in the magnets Fe and FeSn, at 1.7 and 2.6 times the measured."}, "notes": ["BoltzTraP2 interpolated the bands from 1487 irreducible k-points. The sums over the Fermi surface are at 300 K, without spin–orbit coupling. The plasma frequency is Drude's, unscreened. All electrons are taken to have one mean free path λ, which isn't calculated. Correlations that make electrons heavier are left out."], "values": {"plasma_frequency_eV": 2.84, "rms_fermi_velocity_1e5_m_per_s": 6.63, "resistivity_times_mean_free_path_1e-16_ohm_m2": 43.6, "lowest_plasma_frequency_eV": 0.52, "highest_plasma_frequency_eV": 4.19, "resistivity_times_mean_free_path_along_best_axis_1e-16_ohm_m2": 21.2, "resistivity_times_mean_free_path_along_worst_axis_1e-16_ohm_m2": 913}, "structure": {"cell": {"a": 13.271, "b": 4.193, "c": 12.095, "beta": 105.47}, "sites": [["Sb", "2a", 0, 0, 0], ["Sb", "4i", 0.1241, 0, 0.4392], ["Sb", "4i", 0.3394, 0, 0.1678], ["Se", "2d", 0, 0.5, 0.5], ["Se", "4i", 0.2639, 0, 0.6423], ["Se", "4i", 0.3443, 0, 0.948], ["S", "4i", 0.0387, 0, 0.7917]], "relaxed_in": "r²SCAN+rVV10", "starting_structure": "a calculated one from the Alexandria database"}, "ground_state": {"method": "r²SCAN+rVV10", "program": "dft", "energy_above_hull_meV_per_atom": 87, "magnetic_order": "none"}, "notes_on_the_results": {"notes": ["The plasma frequency is 4.19 eV along b, 2.51 along a and 0.52 normal to the ab plane, with a root mean square of 2.84. On their own k-mesh, these sums have 0.19 states per eV and atom at the Fermi level.", "The resistivity times λ is 21.2 × 10⁻¹⁶ Ω m² along b, 48.4 along a and 913 normal to the ab plane, with a harmonic mean of 43.6."]}, "run_times": {"this_property": ["r²SCAN+rVV10 single point with band energies, 7 runs (12 atoms, 150 k-points): from 11 s (bands at 64 k-points) to 1.7 min (bands at 1,487 k-points) on 16 vCPUs (AMD EPYC), summing to 4.3 min.", "BoltzTraP2, band interpolation and Boltzmann transport, 4 runs (12 atoms, 5 bands): from 3 s (64 irreducible k-points) to 11 s (1,487 irreducible k-points) on 4 vCPUs (AMD EPYC), summing to 22 s.", "Together these used 70 vCPU-minutes."]}}